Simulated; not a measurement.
{"series": "The ions of ZrHₙCl2, in the gas", "what_changes": "the number of H ligands, n", "about": "These values are gathered from the members' own records, and the series may have further members that aren't given here. A pair of members is compared in the methods that have both. The methods disagree on it if two put it in opposite orders, each by more than any stated margin, and it's otherwise too close to tell if one is within that margin. Signs are counted likewise. A percentage is null where the mean size is within the margin. Agreement between methods doesn't show that they're right.", "quantities": [{"quantity": "the vertical ionisation energy, in eV", "methods_and_checks": ["Single points in PySCF, in a triple-zeta basis with diffuse functions (quadruple zeta for CCSD(T)), on ωB97X-D3(BJ) structures, with a shared spin–orbit shift and, unless the value is vertical, zero-point energy. A member may never have been made. The check that follows covers only the members that are marked as within it. On 24 measured vertical ionisation energies of transition metals' compounds (d⁰ and d¹⁰ halides and oxides, metallocenes and two carbonyls), ωB97M-V is off by a mean of 0.22 eV (2.3%), which passes the limit of 5% that was set beforehand, as do its trends."], "members": [{"member": "ZrCl2", "note": "It's within the check. The lowest state of ZrCl2⁺ at the neutral's structure differs from the neutral's by more than one electron's orbital, so a spectrum's first strong band may be another's.", "ωB97M-V": 7.42, "PBE0-D3(BJ)": 7.54, "r²SCAN-D4": 7.58, "B2GP-PLYP-D3(BJ)": 7.51, "CCSD(T)": 7.57}, {"member": "ZrHCl2", "ωB97M-V": 8.01, "PBE0-D3(BJ)": 8.0, "r²SCAN-D4": 7.97, "B2GP-PLYP-D3(BJ)": 8.0, "CCSD(T)": 8.02}, {"member": "ZrH2Cl2", "ωB97M-V": 11.26, "PBE0-D3(BJ)": 10.92, "r²SCAN-D4": 10.72, "B2GP-PLYP-D3(BJ)": 11.1, "CCSD(T)": 11.19}], "agreement": {"margin": 0.05, "all methods": {"on_each_member's_sign": {"agree": 3, "disagree": 0}, "on_each_pair's_order": {"agree": 3, "disagree": 0}}, "PBE0-D3(BJ) against ωB97M-V": {"on_each_member's_sign": {"agree": 3, "disagree": 0}, "on_each_pair's_order": {"agree": 3, "disagree": 0}, "mean_difference": -0.0767, "mean_absolute_difference_as_percent_of_the_mean_size": 1.8, "mean_absolute_difference_in_changes_between_members_as_percent_of_their_mean_size": 12.0}, "r²SCAN-D4 against ωB97M-V": {"on_each_member's_sign": {"agree": 3, "disagree": 0}, "on_each_pair's_order": {"agree": 3, "disagree": 0}, "mean_difference": -0.14, "mean_absolute_difference_as_percent_of_the_mean_size": 2.8, "mean_absolute_difference_in_changes_between_members_as_percent_of_their_mean_size": 18.2}, "B2GP-PLYP-D3(BJ) against ωB97M-V": {"on_each_member's_sign": {"agree": 3, "disagree": 0}, "on_each_pair's_order": {"agree": 3, "disagree": 0}, "mean_difference": -0.0267, "mean_absolute_difference_as_percent_of_the_mean_size": 1.0, "mean_absolute_difference_in_changes_between_members_as_percent_of_their_mean_size": 6.5}, "CCSD(T) against ωB97M-V": {"on_each_member's_sign": {"agree": 3, "disagree": 0}, "on_each_pair's_order": {"agree": 3, "disagree": 0}, "mean_difference": 0.03, "mean_absolute_difference_as_percent_of_the_mean_size": 0.9, "mean_absolute_difference_in_changes_between_members_as_percent_of_their_mean_size": 5.7}}}, {"quantity": "the adiabatic ionisation energy, in eV", "methods_and_checks": ["Single points in PySCF, in a triple-zeta basis with diffuse functions (quadruple zeta for CCSD(T)), on ωB97X-D3(BJ) structures, with a shared spin–orbit shift and, unless the value is vertical, zero-point energy. A member may never have been made. Each ion has the lowest form that any start reached. Other isomers weren't searched for, and may lie lower. The check that follows covers only the members that are marked as within it. On 23 measured adiabatic ionisation energies of transition metals' compounds (small oxides, carbonyls, Cp compounds and three monofluorides), ωB97M-V is off by a mean of 0.22 eV (2.9%), which passes the limit of 5% that was set beforehand, as do its trends."], "members": [{"member": "ZrCl2", "ωB97M-V": 7.2, "PBE0-D3(BJ)": 7.22, "r²SCAN-D4": 7.2, "B2GP-PLYP-D3(BJ)": 7.23, "CCSD(T)": 7.26}, {"member": "ZrHCl2", "ωB97M-V": 7.66, "PBE0-D3(BJ)": 7.61, "r²SCAN-D4": 7.58, "B2GP-PLYP-D3(BJ)": 7.63, "CCSD(T)": 7.65}, {"member": "ZrH2Cl2", "note": "ZrH2Cl2⁺ has 1 new H–H contact at a bonding distance (0.78 Å). So this value isn't comparable with an intact ion's.", "ωB97M-V": 8.42, "PBE0-D3(BJ)": 8.31, "r²SCAN-D4": 8.3, "B2GP-PLYP-D3(BJ)": 8.38, "CCSD(T)": 8.48}], "agreement": {"margin": 0.05, "all methods": {"on_each_member's_sign": {"agree": 3, "disagree": 0}, "on_each_pair's_order": {"agree": 3, "disagree": 0}}, "PBE0-D3(BJ) against ωB97M-V": {"on_each_member's_sign": {"agree": 3, "disagree": 0}, "on_each_pair's_order": {"agree": 3, "disagree": 0}, "mean_difference": -0.0467, "mean_absolute_difference_as_percent_of_the_mean_size": 0.8, "mean_absolute_difference_in_changes_between_members_as_percent_of_their_mean_size": 10.7}, "r²SCAN-D4 against ωB97M-V": {"on_each_member's_sign": {"agree": 3, "disagree": 0}, "on_each_pair's_order": {"agree": 3, "disagree": 0}, "mean_difference": -0.0667, "mean_absolute_difference_as_percent_of_the_mean_size": 0.9, "mean_absolute_difference_in_changes_between_members_as_percent_of_their_mean_size": 9.8}, "B2GP-PLYP-D3(BJ) against ωB97M-V": {"on_each_member's_sign": {"agree": 3, "disagree": 0}, "on_each_pair's_order": {"agree": 3, "disagree": 0}, "mean_difference": -0.0133, "mean_absolute_difference_as_percent_of_the_mean_size": 0.4, "mean_absolute_difference_in_changes_between_members_as_percent_of_their_mean_size": 5.7}, "CCSD(T) against ωB97M-V": {"on_each_member's_sign": {"agree": 3, "disagree": 0}, "on_each_pair's_order": {"agree": 3, "disagree": 0}, "mean_difference": 0.0367, "mean_absolute_difference_as_percent_of_the_mean_size": 0.6, "mean_absolute_difference_in_changes_between_members_as_percent_of_their_mean_size": 5.7}}}, {"quantity": "the adiabatic electron affinity, in eV", "methods_and_checks": ["Single points in PySCF, in a triple-zeta basis with diffuse functions (quadruple zeta for CCSD(T)), on ωB97X-D3(BJ) structures, with a shared spin–orbit shift and, unless the value is vertical, zero-point energy. A member may never have been made. Each ion has the lowest form that any start reached. Other isomers weren't searched for, and may lie lower. The check that follows covers only the members that are marked as within it. On 36 measured adiabatic electron affinities of transition metals' compounds (mostly oxides and carbonyls, with only two halides), ωB97M-V is off by a mean of 0.20 eV (9.8%), which passes the limit of 12% that was set beforehand, as do its trends."], "members": [{"member": "ZrCl2", "ωB97M-V": 1.56, "PBE0-D3(BJ)": 1.27, "r²SCAN-D4": 1.33, "B2GP-PLYP-D3(BJ)": 1.47, "CCSD(T)": 1.58}, {"member": "ZrHCl2", "note": "The singlet of ZrHCl2⁻ lies too close to its triplet to be sure of its spin.", "ωB97M-V": 1.3, "PBE0-D3(BJ)": 1.33, "r²SCAN-D4": 1.33, "B2GP-PLYP-D3(BJ)": 1.22, "CCSD(T)": 1.28}, {"member": "ZrH2Cl2", "ωB97M-V": 1.45, "PBE0-D3(BJ)": 1.39, "r²SCAN-D4": 1.37, "B2GP-PLYP-D3(BJ)": 1.32, "CCSD(T)": 1.38}], "agreement": {"margin": 0.05, "all methods": {"on_each_member's_sign": {"agree": 3, "disagree": 0}, "on_each_pair's_order": {"agree": 0, "disagree": 2, "too_close_to_tell": 1}}, "PBE0-D3(BJ) against ωB97M-V": {"on_each_member's_sign": {"agree": 3, "disagree": 0}, "on_each_pair's_order": {"agree": 1, "disagree": 2}, "mean_difference": -0.107, "mean_absolute_difference_as_percent_of_the_mean_size": 8.8, "mean_absolute_difference_in_changes_between_members_as_percent_of_their_mean_size": 123.1}, "r²SCAN-D4 against ωB97M-V": {"on_each_member's_sign": {"agree": 3, "disagree": 0}, "on_each_pair's_order": {"agree": 0, "disagree": 0, "too_close_to_tell": 3}, "mean_difference": -0.0933, "mean_absolute_difference_as_percent_of_the_mean_size": 7.9, "mean_absolute_difference_in_changes_between_members_as_percent_of_their_mean_size": 100.0}, "B2GP-PLYP-D3(BJ) against ωB97M-V": {"on_each_member's_sign": {"agree": 3, "disagree": 0}, "on_each_pair's_order": {"agree": 3, "disagree": 0}, "mean_difference": -0.1, "mean_absolute_difference_as_percent_of_the_mean_size": 7.0, "mean_absolute_difference_in_changes_between_members_as_percent_of_their_mean_size": 19.2}, "CCSD(T) against ωB97M-V": {"on_each_member's_sign": {"agree": 3, "disagree": 0}, "on_each_pair's_order": {"agree": 3, "disagree": 0}, "mean_difference": -0.0233, "mean_absolute_difference_as_percent_of_the_mean_size": 2.6, "mean_absolute_difference_in_changes_between_members_as_percent_of_their_mean_size": 34.6}}}, {"quantity": "the peak of the total cross section for ionisation by electrons, in Å²", "methods_and_checks": ["The binary-encounter-Bethe (BEB) model, on PySCF's Hartree–Fock orbitals with its threshold moved to DFT's ionisation energy, or on G₀W₀'s levels from ωB97X-D3(BJ). Both have core potentials beyond Ne. On 1 measured peak cross section of a transition metal's compound, BEB on Hartree–Fock's levels is off by 0.30 Å² (2.0%), but that is too few to judge."], "members": [{"member": "ZrCl2", "BEB on Hartree–Fock's levels": 11.1, "BEB on G₀W₀'s levels": 12.5}, {"member": "ZrHCl2", "BEB on Hartree–Fock's levels": 11.0, "BEB on G₀W₀'s levels": 12.2}, {"member": "ZrH2Cl2", "BEB on Hartree–Fock's levels": 10.9, "BEB on G₀W₀'s levels": 12.1}], "agreement": {"BEB on G₀W₀'s levels against BEB on Hartree–Fock's levels": {"on_each_member's_sign": {"agree": 3, "disagree": 0}, "on_each_pair's_order": {"agree": 3, "disagree": 0}, "mean_difference": 1.27, "mean_absolute_difference_as_percent_of_the_mean_size": 11.5, "mean_absolute_difference_in_changes_between_members_as_percent_of_their_mean_size": 100.0}}}, {"quantity": "the mean static electronic polarisability, in Å³", "methods_and_checks": ["ωB97M-V without its VV10 term, in PySCF, with all electrons in x2c-TZVPPall and diffuse functions. The polarisability is the electronic part alone, from the dipole in small static fields. The check that follows covers only the members that are marked as within it. On 16 measured polarisabilities (of hydrides, halides, three metallocenes and OsO4), ωB97M-V is off by a mean of 0.31 Å³ (3.6%), which passes the limit of 6% that was set beforehand, as do its trends."], "members": [{"member": "ZrCl2", "ωB97M-V": 13.9}, {"member": "ZrHCl2", "ωB97M-V": 11.5}, {"member": "ZrH2Cl2", "ωB97M-V": 10.9}]}]}